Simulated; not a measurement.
{"series": "Core levels after adsorption of AlMe3 on β-Si₃N₄(0001)", "what_changes": "how the surface is ended", "about": "These values are gathered from the members' own records, and the series may have further members that aren't given here. A pair of members is compared in the methods that have both. The methods disagree on it if two put it in opposite orders, each by more than any stated margin, and it's otherwise too close to tell if one is within that margin. Signs are counted likewise. A percentage is null where the mean size is within the margin. Agreement between methods doesn't show that they're right.", "quantities": [{"quantity": "Al 2p3/2 binding energy from the clean face's vacuum level, in eV", "methods_and_checks": ["Plane-wave PAW DFT in VASP 6.6.1, as the difference of total energies with and without a core hole, corrected on a surface for the hole's periodic images. Each functional takes the same structure, which r²SCAN+rVV10 in our DFT code relaxed, mostly from a learned potential's proposal. Each element's binding energies are tied to one measured line, so the functionals' agreement on their size shows little, and it's their changes between members that test them. The runs have a frozen core, and on our test molecules r²SCAN's 2p shifts of Al, Si, P and S were on average 6 to 7% larger than all-electron PySCF's, by up to 0.6 eV, and some metals' were off by as large a share or more. A small shift whose initial- and final-state parts nearly cancel can be off by a larger one. A member with unlike atoms of an element gives the sort that its note names. Unless the quantity names an element, that atom can be of another element from one member to the next, as the one that binds comes first. Outside metals each face has its own zero, its vacuum level, so a change of binding energy between faces includes that of their potentials, and spectra wouldn't show it as it stands. Members can differ in their site and coverage, and their own records have the known errors."], "members": [{"member": "bare β-Si₃N₄(0001)", "note": "2p3/2 of Al in AlMe3, bonded to 3 C, and to N of the surface; its sort is unchecked against measurements", "r²SCAN": 81.04, "HSE06": 81.08, "PBEsol": 80.79}, {"member": "β-Si₃N₄(0001) with 6.0 F and 6.0 NH per nm²", "note": "2p3/2 of Al in AlMe3, bonded to 3 C, and to F of the surface; its sort is unchecked against measurements", "r²SCAN": 77.92, "HSE06": 77.86, "PBEsol": 77.83}, {"member": "β-Si₃N₄(0001) with 6.0 NH₂ and 6.0 NH per nm²", "note": "2p3/2 of Al in AlMe3, bonded to 3 C, and to N of the surface; its sort is unchecked against measurements", "r²SCAN": 76.01, "HSE06": 75.93, "PBEsol": 75.93}, {"member": "β-Si₃N₄(0001) with 6.0 OH and 6.0 NH per nm²", "note": "2p3/2 of Al in AlMe3, bonded to 3 C, and to O of the surface; its sort is unchecked against measurements", "r²SCAN": 77.89, "HSE06": 77.82, "PBEsol": 77.8}], "agreement": {"margin": 0.1, "all methods": {"on_each_member's_sign": {"agree": 4, "disagree": 0}, "on_each_pair's_order": {"agree": 5, "disagree": 0, "too_close_to_tell": 1}}, "HSE06 against r²SCAN": {"on_each_member's_sign": {"agree": 4, "disagree": 0}, "on_each_pair's_order": {"agree": 5, "disagree": 0, "too_close_to_tell": 1}, "mean_difference": -0.0425, "mean_absolute_difference_as_percent_of_the_mean_size": 0.1, "mean_absolute_difference_in_changes_between_members_as_percent_of_their_mean_size": 2.4}, "PBEsol against r²SCAN": {"on_each_member's_sign": {"agree": 4, "disagree": 0}, "on_each_pair's_order": {"agree": 5, "disagree": 0, "too_close_to_tell": 1}, "mean_difference": -0.128, "mean_absolute_difference_as_percent_of_the_mean_size": 0.2, "mean_absolute_difference_in_changes_between_members_as_percent_of_their_mean_size": 3.4}}}, {"quantity": "shift from free AlMe3's Al bonded to 3 C, in eV", "methods_and_checks": ["Plane-wave PAW DFT in VASP 6.6.1, as the difference of total energies with and without a core hole, corrected on a surface for the hole's periodic images. Each functional takes the same structure, which r²SCAN+rVV10 in our DFT code relaxed, mostly from a learned potential's proposal. Each element's binding energies are tied to one measured line, so the functionals' agreement on their size shows little, and it's their changes between members that test them. The runs have a frozen core, and on our test molecules r²SCAN's 2p shifts of Al, Si, P and S were on average 6 to 7% larger than all-electron PySCF's, by up to 0.6 eV, and some metals' were off by as large a share or more. A small shift whose initial- and final-state parts nearly cancel can be off by a larger one. A member with unlike atoms of an element gives the sort that its note names. Unless the quantity names an element, that atom can be of another element from one member to the next, as the one that binds comes first. Outside metals each face has its own zero, its vacuum level, so a change of binding energy between faces includes that of their potentials, and spectra wouldn't show it as it stands. Members can differ in their site and coverage, and their own records have the known errors."], "members": [{"member": "bare β-Si₃N₄(0001)", "note": "2p3/2 of Al in AlMe3, bonded to 3 C, and to N of the surface; counted from free AlMe3's Al bonded to 3 C; its sort is unchecked against measurements", "r²SCAN": 1.7, "HSE06": 1.77, "PBEsol": 1.47}, {"member": "β-Si₃N₄(0001) with 6.0 F and 6.0 NH per nm²", "note": "2p3/2 of Al in AlMe3, bonded to 3 C, and to F of the surface; counted from free AlMe3's Al bonded to 3 C; its sort is unchecked against measurements", "r²SCAN": -1.42, "HSE06": -1.44, "PBEsol": -1.48}, {"member": "β-Si₃N₄(0001) with 6.0 NH₂ and 6.0 NH per nm²", "note": "2p3/2 of Al in AlMe3, bonded to 3 C, and to N of the surface; counted from free AlMe3's Al bonded to 3 C; its sort is unchecked against measurements", "r²SCAN": -3.33, "HSE06": -3.37, "PBEsol": -3.39}, {"member": "β-Si₃N₄(0001) with 6.0 OH and 6.0 NH per nm²", "note": "2p3/2 of Al in AlMe3, bonded to 3 C, and to O of the surface; counted from free AlMe3's Al bonded to 3 C; its sort is unchecked against measurements", "r²SCAN": -1.45, "HSE06": -1.48, "PBEsol": -1.51}], "agreement": {"margin": 0.1, "all methods": {"on_each_member's_sign": {"agree": 4, "disagree": 0}, "on_each_pair's_order": {"agree": 5, "disagree": 0, "too_close_to_tell": 1}}, "HSE06 against r²SCAN": {"on_each_member's_sign": {"agree": 4, "disagree": 0}, "on_each_pair's_order": {"agree": 5, "disagree": 0, "too_close_to_tell": 1}, "mean_difference": -0.005, "mean_absolute_difference_as_percent_of_the_mean_size": 2.0, "mean_absolute_difference_in_changes_between_members_as_percent_of_their_mean_size": 2.2}, "PBEsol against r²SCAN": {"on_each_member's_sign": {"agree": 4, "disagree": 0}, "on_each_pair's_order": {"agree": 5, "disagree": 0, "too_close_to_tell": 1}, "mean_difference": -0.103, "mean_absolute_difference_as_percent_of_the_mean_size": 5.2, "mean_absolute_difference_in_changes_between_members_as_percent_of_their_mean_size": 3.4}}}, {"quantity": "C 1s binding energy from the clean face's vacuum level, in eV", "methods_and_checks": ["Plane-wave PAW DFT in VASP 6.6.1, as the difference of total energies with and without a core hole, corrected on a surface for the hole's periodic images. Each functional takes the same structure, which r²SCAN+rVV10 in our DFT code relaxed, mostly from a learned potential's proposal. Each element's binding energies are tied to one measured line, so the functionals' agreement on their size shows little, and it's their changes between members that test them. The runs have a frozen core, and on our test molecules r²SCAN's 2p shifts of Al, Si, P and S were on average 6 to 7% larger than all-electron PySCF's, by up to 0.6 eV, and some metals' were off by as large a share or more. A small shift whose initial- and final-state parts nearly cancel can be off by a larger one. A member with unlike atoms of an element gives the sort that its note names. Unless the quantity names an element, that atom can be of another element from one member to the next, as the one that binds comes first. Outside metals each face has its own zero, its vacuum level, so a change of binding energy between faces includes that of their potentials, and spectra wouldn't show it as it stands. Members can differ in their site and coverage, and their own records have the known errors."], "members": [{"member": "bare β-Si₃N₄(0001)", "note": "1s of C in AlMe3, bonded to 3 H and Al, and to Si of the surface; its sort is unchecked against measurements", "r²SCAN": 290.3, "HSE06": 290.33, "PBEsol": 290.35}, {"member": "β-Si₃N₄(0001) with 6.0 F and 6.0 NH per nm²", "note": "1s of C in AlMe3, bonded to 3 H and Al; its sort is unchecked against measurements", "r²SCAN": 288.15, "HSE06": 288.17, "PBEsol": 288.22}, {"member": "β-Si₃N₄(0001) with 6.0 NH₂ and 6.0 NH per nm²", "note": "1s of C in AlMe3, bonded to 3 H and Al; its sort is unchecked against measurements", "r²SCAN": 286.92, "HSE06": 286.93, "PBEsol": 287.0}, {"member": "β-Si₃N₄(0001) with 6.0 OH and 6.0 NH per nm²", "note": "1s of C in AlMe3, bonded to 3 H and Al; its sort is unchecked against measurements", "r²SCAN": 288.48, "HSE06": 288.5, "PBEsol": 288.55}], "agreement": {"margin": 0.1, "all methods": {"on_each_member's_sign": {"agree": 4, "disagree": 0}, "on_each_pair's_order": {"agree": 6, "disagree": 0}}, "HSE06 against r²SCAN": {"on_each_member's_sign": {"agree": 4, "disagree": 0}, "on_each_pair's_order": {"agree": 6, "disagree": 0}, "mean_difference": 0.02, "mean_absolute_difference_as_percent_of_the_mean_size": 0.0, "mean_absolute_difference_in_changes_between_members_as_percent_of_their_mean_size": 0.6}, "PBEsol against r²SCAN": {"on_each_member's_sign": {"agree": 4, "disagree": 0}, "on_each_pair's_order": {"agree": 6, "disagree": 0}, "mean_difference": 0.0675, "mean_absolute_difference_as_percent_of_the_mean_size": 0.0, "mean_absolute_difference_in_changes_between_members_as_percent_of_their_mean_size": 0.9}}}, {"quantity": "shift from free AlMe3's C bonded to 3 H and Al, in eV", "methods_and_checks": ["Plane-wave PAW DFT in VASP 6.6.1, as the difference of total energies with and without a core hole, corrected on a surface for the hole's periodic images. Each functional takes the same structure, which r²SCAN+rVV10 in our DFT code relaxed, mostly from a learned potential's proposal. Each element's binding energies are tied to one measured line, so the functionals' agreement on their size shows little, and it's their changes between members that test them. The runs have a frozen core, and on our test molecules r²SCAN's 2p shifts of Al, Si, P and S were on average 6 to 7% larger than all-electron PySCF's, by up to 0.6 eV, and some metals' were off by as large a share or more. A small shift whose initial- and final-state parts nearly cancel can be off by a larger one. A member with unlike atoms of an element gives the sort that its note names. Unless the quantity names an element, that atom can be of another element from one member to the next, as the one that binds comes first. Outside metals each face has its own zero, its vacuum level, so a change of binding energy between faces includes that of their potentials, and spectra wouldn't show it as it stands. Members can differ in their site and coverage, and their own records have the known errors."], "members": [{"member": "bare β-Si₃N₄(0001)", "note": "1s of C in AlMe3, bonded to 3 H and Al, and to Si of the surface; counted from free AlMe3's C bonded to 3 H and Al; its sort is unchecked against measurements", "r²SCAN": 0.85, "HSE06": 0.85, "PBEsol": 0.8}, {"member": "β-Si₃N₄(0001) with 6.0 F and 6.0 NH per nm²", "note": "1s of C in AlMe3, bonded to 3 H and Al; counted from free AlMe3's C bonded to 3 H and Al; its sort is unchecked against measurements", "r²SCAN": -1.31, "HSE06": -1.31, "PBEsol": -1.32}, {"member": "β-Si₃N₄(0001) with 6.0 NH₂ and 6.0 NH per nm²", "note": "1s of C in AlMe3, bonded to 3 H and Al; counted from free AlMe3's C bonded to 3 H and Al; its sort is unchecked against measurements", "r²SCAN": -2.54, "HSE06": -2.55, "PBEsol": -2.55}, {"member": "β-Si₃N₄(0001) with 6.0 OH and 6.0 NH per nm²", "note": "1s of C in AlMe3, bonded to 3 H and Al; counted from free AlMe3's C bonded to 3 H and Al; its sort is unchecked against measurements", "r²SCAN": -0.98, "HSE06": -0.98, "PBEsol": -0.99}], "agreement": {"margin": 0.1, "all methods": {"on_each_member's_sign": {"agree": 4, "disagree": 0}, "on_each_pair's_order": {"agree": 6, "disagree": 0}}, "HSE06 against r²SCAN": {"on_each_member's_sign": {"agree": 4, "disagree": 0}, "on_each_pair's_order": {"agree": 6, "disagree": 0}, "mean_difference": -0.0025, "mean_absolute_difference_as_percent_of_the_mean_size": 0.2, "mean_absolute_difference_in_changes_between_members_as_percent_of_their_mean_size": 0.3}, "PBEsol against r²SCAN": {"on_each_member's_sign": {"agree": 4, "disagree": 0}, "on_each_pair's_order": {"agree": 6, "disagree": 0}, "mean_difference": -0.02, "mean_absolute_difference_as_percent_of_the_mean_size": 1.4, "mean_absolute_difference_in_changes_between_members_as_percent_of_their_mean_size": 1.1}}}, {"quantity": "shift from the substrate's own line, of a surface atom that the species has changed, in eV", "methods_and_checks": ["Plane-wave PAW DFT in VASP 6.6.1, as the difference of total energies with and without a core hole, corrected on a surface for the hole's periodic images. Each functional takes the same structure, which r²SCAN+rVV10 in our DFT code relaxed, mostly from a learned potential's proposal. Each element's binding energies are tied to one measured line, so the functionals' agreement on their size shows little, and it's their changes between members that test them. The runs have a frozen core, and on our test molecules r²SCAN's 2p shifts of Al, Si, P and S were on average 6 to 7% larger than all-electron PySCF's, by up to 0.6 eV, and some metals' were off by as large a share or more. A small shift whose initial- and final-state parts nearly cancel can be off by a larger one. A member with unlike atoms of an element gives the sort that its note names. Unless the quantity names an element, that atom can be of another element from one member to the next, as the one that binds comes first. Outside metals each face has its own zero, its vacuum level, so a change of binding energy between faces includes that of their potentials, and spectra wouldn't show it as it stands. Members can differ in their site and coverage, and their own records have the known errors."], "members": [{"member": "bare β-Si₃N₄(0001)", "note": "2p3/2 of surface Si bonded to 3 N, and to C of the species; its sort is unchecked against measurements", "r²SCAN": -0.09, "HSE06": -0.06, "PBEsol": -0.08}, {"member": "β-Si₃N₄(0001) with 6.0 NH₂ and 6.0 NH per nm²", "note": "1s of surface N bonded to 2 H and Si, and to Al of the species; its sort is unchecked against measurements", "r²SCAN": 2.28, "HSE06": 2.29, "PBEsol": 2.09}], "agreement": {"margin": 0.1, "all methods": {"on_each_member's_sign": {"agree": 1, "disagree": 0, "too_close_to_tell": 1}, "on_each_pair's_order": {"agree": 1, "disagree": 0}}, "HSE06 against r²SCAN": {"on_each_member's_sign": {"agree": 1, "disagree": 0, "too_close_to_tell": 1}, "on_each_pair's_order": {"agree": 1, "disagree": 0}, "mean_difference": 0.02, "mean_absolute_difference_as_percent_of_the_mean_size": 1.7, "mean_absolute_difference_in_changes_between_members_as_percent_of_their_mean_size": 0.8}, "PBEsol against r²SCAN": {"on_each_member's_sign": {"agree": 1, "disagree": 0, "too_close_to_tell": 1}, "on_each_pair's_order": {"agree": 1, "disagree": 0}, "mean_difference": -0.09, "mean_absolute_difference_as_percent_of_the_mean_size": 8.4, "mean_absolute_difference_in_changes_between_members_as_percent_of_their_mean_size": 8.4}}}]}